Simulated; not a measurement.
{"formula": "CmVO4", "space_group": "I4_1/amd", "property": "magnetocrystalline anisotropy and orbital moments", "method": {"name": "r²SCAN with spin–orbit coupling, in the projected form, self-consistently", "program": "dft", "known_error": "On insulators with first-row d³ or high-spin d⁵ ions in our tests, it missed the measured anisotropy by up to 0.35 meV per magnetic atom. On eight of those in the DFT code, second variation missed by up to 0.13 meV, which was half of that crystal's measured value, and gave the wrong sign for one with a tiny anisotropy. r²SCAN has no unique form for spins that can tilt. On 60 random magnets with small cells, in the DFT code but with older PAW data and coarser k-meshes, the spin–orbit part in its multicollinear form, which we trust less, differed from the projected form's by a median of 21%, and had the other sign for 6."}, "notes": ["The anisotropy is for 0 K, and includes the dipolar energy.", "The remaining notes are on the crystal's structure and ground state.", "Nearly all the compounds of Cm from which the hull is built are copies of like elements' compounds, so a missing competing phase is likelier than usual.", "The gap in r²SCAN is typically 20 to 30% too narrow, by our tests.", "With spin–orbit coupling a gap in r²SCAN is usually too narrow, so it needn't be nearer the real one than the gap without.", "r²SCAN can choose the wrong magnetic order, or give one to a crystal that really has none."], "values": {"anisotropy_constant_MJ_per_m3": 2.2, "anisotropy_energy_meV_per_magnetic_atom": 1.2, "easy_axis": "c", "direction_is_clear_of_the_known_error": true}, "structure": {"origin_choice": 2, "cell": {"a": 7.302, "c": 6.415}, "sites": [["Cm", "4a", 0, 0.75, 0.125], ["V", "4b", 0, 0.25, 0.375], ["O", "16h", 0, 0.0689, 0.2059]], "relaxed_in": "r²SCAN", "starting_structure": "a guess, made by putting other elements into another crystal's structure, with its cell estimated from like compounds, by learned potentials and a fit to DFT's volumes"}, "ground_state": {"method": "r²SCAN", "program": "dft", "energy_above_hull_meV_per_atom": 0, "magnetic_order": "antiferromagnetic"}, "notes_on_the_results": {"notes": ["In the calculated order, spins are opposed in all of the Cm–Cm pairs at 3.99 Å. The real crystal's pattern can be another.", "The anisotropy is from self-consistent runs with spin–orbit coupling, which is too strong in a 5f shell for second variation. In r²SCAN, without the coupling, the spin moments within atomic spheres are Cm ±6.45 μB. Without spin–orbit coupling, and on a rough k-mesh, the gap is about 2.7 eV. With the coupling, the narrowest in the self-consistent runs is 1.98 eV.", "The easy axis is c. Spins at right angles to it, along a, cost 1.18 meV per magnetic atom more, so K = 2.20 MJ/m³.", "The half-filled 5f shell's orbital moment isn't found here, so no magnetisation, anisotropy field or hardness is given. None of our tests had such a shell.", "The dipolar part is summed over the spin density of the run without spin–orbit coupling. It leaves out each atom's field on itself, taking an atom to be all the points that lie nearest to it.", "In its projected form, r²SCAN sees the spin density only along the direction that is being tested, so a tilt of the spins away from that direction has no exchange field.", "The finest k-mesh has 192 points, with a smearing of 0.05 eV. The directions are compared by their free energies at that smearing. The PAW data and the cutoff, of 594 eV, are the defaults of the DFT code."]}, "run_times": {"this_property": ["r²SCAN single point (12 atoms, 4×4×4 k-mesh, spin-polarised): 8 s on 8 vCPUs (Intel Xeon).", "NumPy and SciPy, dipolar sum over the spin density: 4 s on 8 vCPUs (Intel Xeon).", "r²SCAN single point with force-theorem magnetic anisotropy, continued from the converged state (12 atoms, 4×4×4 k-mesh, spin-polarised): 28 s on 8 vCPUs (Intel Xeon).", "r²SCAN+SOC single point, 6 runs (12 atoms, non-collinear): from 20 s (4×4×4 k-mesh) to 88 s (192 k-points) on 8 vCPUs (Intel Xeon), summing to 4.7 min.", "Together these used 43 vCPU-minutes."]}}